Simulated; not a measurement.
{"formula": "ZrRh5In4", "space_group": "P4/mmm", "property": "optical response and colour of a metal", "method": {"name": "r²SCAN", "program": "dft", "known_error": "In our tests on 21 metals, its reflectance near 633 nm missed the measured one by 4 percentage points in the median, but by 19 to 28 in copper, TiN and AuAl₂, and in an earlier test by 38 in VN."}, "notes": ["The spectrum is that of independent particles, without local fields or spin–orbit coupling. The free electrons' damping isn't calculated, but taken as 0.1 eV. The transitions between bands are smeared by 0.1 eV, and their lifetimes, which would smooth peaks and dips, are left out.", "A reflectance is a flat surface's at normal incidence, and the colour is that of its mirror reflection in daylight. They and ε are means over polarisations. The film is free-standing and has that mean ε, and the sunlight is AM1.5G. The sphere is far smaller than the wavelength, and a value for a range is a mean over photon energy.", "The lowest plasmon is taken as the first energy at which ε₁ rises through zero with an ε₂ under 2, or under 5 if that zero is sharp. The strongest peak of energy loss can lie far higher. Over 8 eV ε₁ often grazes zero, so the plasmon can be many eV wide, and another zero could have counted. Its energy hasn't been tested against measurement."], "values": {"unscreened_plasma_energy_of_free_electrons_eV": 3.66, "least_unscreened_plasma_energy_over_polarisations_eV": 2.64, "polarisation_of_plasmon_and_onset": "across c", "lowest_plasmon_eV": 12.46, "interband_onset_eV": null, "reflectance_percent": {"450 nm": 42, "550 nm": 46, "633 nm": 48, "650 nm": 49}, "permittivity_at_633_nm": {"ε1": 2.0, "ε2": 16}, "interband_ε2": {"0.5 eV": 36, "0.75 eV": 37, "1 eV": 30, "1.25 eV": 23, "1.5 eV": 18, "2 eV": 16, "3 eV": 11, "5 eV": 12}, "colour_CIELAB": {"L*": 73, "a*": 0, "b*": 4, "C*": 4}, "sunlight_absorbed_by_an_opaque_piece_percent": 48, "daylight_through_a_10_nm_film_percent": 30, "width_of_hyperbolic_range_eV": 0.0, "absorption_of_a_small_sphere_in_water_um2_per_um3": {"400 to 700 nm": 16, "700 to 1350 nm": 6.6}, "mean_interband_ε2_from_800_to_2500_nm": 28}, "structure": {"cell": {"a": 3.274, "c": 15.609}, "sites": [["Zr", "1a", 0, 0, 0], ["Rh", "1d", 0.5, 0.5, 0.5], ["Rh", "2h", 0.5, 0.5, 0.0978], ["Rh", "2h", 0.5, 0.5, 0.3003], ["In", "2g", 0, 0, 0.2022], ["In", "2g", 0, 0, 0.4003]], "relaxed_in": "r²SCAN", "starting_structure": "a calculated one from the Alexandria database"}, "ground_state": {"method": "r²SCAN", "program": "dft", "energy_above_hull_meV_per_atom": 44, "magnetic_order": "none"}, "notes_on_the_results": {"notes": ["The free electrons' plasma energy is 3.66 eV (4.1 across c and 2.6 along c). The plasmon is given for light polarised across c, where the crystal conducts best. That polarisation's ε₁ first rises through zero at 1.54 eV, but with an ε₂ of 17 that is too damped to count as a plasmon. The lowest zero that is sharp, or has little loss, is the plasmon at 12.46 eV.", "Up to 8 eV, the mean ε₂ of the transitions between bands has a local peak of 12 at 4.9 eV. For light polarised across c, the ε₂ of the transitions between bands is already over 1 at 0.3 eV, the lowest energy that is looked at, so no onset is given. A clear window, in which it stays under 1 just above the plasmon, is looked for only where the plasmon lies under 5 eV.", "The absorption of a small sphere of it in water has no strong, clear peak between 0.5 and 5 eV, but rises to 41 μm² per μm³ by 5 eV. The sphere's plasmon needs ε₁ near −3.5 and a small ε₂.", "From 0.59 eV to 1.53 eV, ε₁ is negative for one polarisation and positive for another, and that is the widest of several such stretches. But to count as hyperbolic it has to be larger in size than ε₂ in both, and no such range is 0.05 eV wide. Within that stretch it comes nearest at 0.76 eV, where ε is −15 + 42i across c and 12 + 36i along c."]}, "run_times": {"this_property": ["r²SCAN single point with independent-particle optics (10 atoms, 507 k-points, 159 bands, k·p interpolation between the k-points): 1.9 min on 4 vCPUs (AMD EPYC)."]}}